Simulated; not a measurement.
{"material": "amorphous Co₇₅B₂₀Ti₅", "nominal_atomic_percent": {"B": 20.0, "Co": 75.0, "Ti": 5.0}, "how_its_cells_were_made": "The learned potential PET-OMat-S 1.0 cooled 4 melts of about 100 atoms (starting temperature 2300 to 2700 K) at 64 to 74 K/ps, with its pressure corrected to DFT's, to 45% of their starting temperature, and then to 300 K in a few ps. VASP, in r²SCAN at one k-point, with collinear spin from a ferromagnetic start, then relaxed each glass's atoms and volume at 0 K. So fast a quench leaves more disorder than a real glass has, and the composition may really crystallise or unmix.", "cell": "Number 4 of 4. One cell's values scatter about the glass's.", "atoms_in_the_cell": {"B": 20, "Co": 76, "Ti": 5}, "structure": {"method": "A learned potential's quench, relaxed in r²SCAN by VASP.", "cubic_cell_side_angstrom": 10.024, "positions_angstrom": {"B": [[3.81, 7.16, 3.5], [0.3, 5.89, 9.19], [2.97, 2.0, 9.29], [8.25, 3.51, 5.09], [0.68, 9.44, 4.94], [8.19, 7.64, 0.4], [0.97, 6.34, 5.7], [3.72, 6.38, 6.57], [7.52, 9.87, 3.03], [5.25, 8.86, 0.0], [9.82, 1.76, 7.42], [6.7, 0.63, 7.77], [2.67, 9.07, 8.32], [0.76, 8.78, 1.9], [3.58, 8.15, 6.96], [4.32, 5.92, 0.33], [1.51, 1.86, 2.98], [4.85, 1.34, 8.52], [0.82, 8.8, 8.26], [9.77, 1.48, 0.17]], "Co": [[3.75, 2.95, 5.73], [3.87, 7.65, 9.18], [5.6, 6.92, 7.68], [8.04, 5.67, 9.13], [3.58, 5.4, 2.24], [5.33, 1.36, 6.43], [0.29, 0.25, 3.21], [1.94, 7.13, 2.4], [1.85, 7.08, 7.67], [0.33, 7.72, 3.94], [9.79, 2.5, 1.94], [6.44, 0.52, 4.53], [3.66, 5.49, 8.36], [2.62, 7.45, 5.15], [2.31, 4.84, 6.33], [5.22, 7.26, 5.38], [1.27, 2.78, 10.02], [5.02, 2.47, 0.25], [9.76, 7.76, 6.19], [9.81, 5.72, 2.71], [0.02, 7.03, 0.83], [2.19, 6.12, 0.25], [7.69, 6.76, 6.7], [3.21, 0.92, 7.35], [7.93, 1.71, 6.35], [9.53, 9.35, 0.03], [5.34, 8.77, 3.54], [8.41, 1.17, 8.8], [8.62, 9.61, 4.82], [4.84, 0.22, 1.8], [1.74, 9.34, 6.52], [3.59, 0.17, 9.86], [1.59, 4.54, 8.59], [8.34, 1.79, 3.79], [1.16, 0.68, 8.74], [1.41, 0.66, 1.18], [5.21, 4.72, 6.59], [9.73, 4.61, 0.63], [5.72, 6.38, 2.86], [0.25, 3.41, 4.0], [9.13, 5.48, 4.98], [4.11, 7.81, 1.48], [1.59, 4.11, 1.93], [6.28, 0.61, 9.84], [5.02, 3.77, 3.24], [6.77, 9.07, 6.28], [3.36, 4.03, 0.26], [2.73, 3.33, 3.76], [6.65, 8.69, 1.47], [6.35, 2.01, 2.31], [4.16, 9.56, 5.52], [2.34, 1.17, 4.93], [7.77, 6.13, 1.61], [6.49, 2.67, 8.13], [7.63, 4.37, 6.96], [5.79, 4.61, 1.25], [9.9, 5.57, 7.25], [8.83, 8.51, 2.25], [4.05, 3.18, 8.05], [9.38, 3.45, 8.58], [4.98, 9.39, 7.93], [6.66, 5.28, 4.83], [1.68, 2.59, 7.33], [9.4, 7.53, 8.54], [9.27, 9.74, 7.22], [9.86, 3.52, 6.26], [6.06, 6.87, 0.14], [1.64, 5.42, 4.06], [6.27, 2.92, 4.98], [3.2, 2.07, 1.68], [8.25, 0.78, 1.39], [5.81, 4.75, 8.96], [0.16, 1.33, 5.48], [4.42, 1.44, 3.84], [4.02, 5.34, 4.64], [1.81, 8.5, 0.14]], "Ti": [[7.79, 4.13, 2.93], [2.73, 9.39, 3.18], [7.64, 7.46, 4.13], [7.27, 8.63, 8.68], [7.65, 3.11, 0.26]]}}, "density": {"method": "The volume that VASP's r²SCAN gave after the learned potential's quench.", "known_error": "Against 31 measured amorphous metals it was 3% high on average, and its root-mean-square error in a change was 9%.", "g_per_cm3": 8.13}}